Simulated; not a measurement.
{"formula": "Cs2NaGdAt6", "space_group": "Fm-3m", "property": "electric field gradients and quadrupole couplings", "method": {"name": "r²SCAN+rVV10", "program": "dft", "known_error": "In our tests on 74 crystals, none a known magnet or with a U, 83 quadrupole couplings lay typically 10% from the measured ones, but small ones can be far off, and in four salts with nearly degenerate d orbitals Fe's Mössbauer splittings were mostly 1.6 to 3 times too large."}, "notes": ["The gradients are for atoms at rest. Vzz is the tensor's principal value of largest size.", "Spin–orbit coupling is left out, which can move the gradients at and beside Gd and At. In our tests it moved some heavy elements' by next to nothing, and Bi's in Bi₂Se₃ by over half.", "We haven't compared a gradient at At with measurement, so the known error doesn't cover it.", "The gradients are those of the magnetic state, whose order, uneven filling of the orbitals or slight distortion can give a site a gradient or an asymmetry that the structure's symmetry forbids. Where it makes a site's atoms differ, the largest is given.", "The remaining notes are on the crystal's structure and ground state.", "Nearly all the compounds of At from which the hull is built are copies of like elements' compounds, so a missing competing phase is likelier than usual.", "Spin–orbit coupling, left out unless a result names it, is strong in At. In our r²SCAN tests it raised four astatides' formation energies by 0.2 eV per At atom, lowered KAtF₄'s by as much, and narrowed the astatides' gaps by up to 0.9 eV.", "The gap in r²SCAN+rVV10 is typically 20 to 30% too narrow, by our tests.", "With spin–orbit coupling a gap in r²SCAN+rVV10 is usually too narrow, so it needn't be nearer the real one than the gap without.", "r²SCAN+rVV10 can choose the wrong magnetic order, or give one to a crystal that really has none."], "caution": "The crystal's structure or ground state is in some doubt; see the notes after the results.", "values": {"sites": {"Cs": {"Vzz_1e21_V_per_m2": 0.0}, "Na": {"Vzz_1e21_V_per_m2": 0.0}, "Gd": {"Vzz_1e21_V_per_m2": 0.0}, "At": {"Vzz_1e21_V_per_m2": 26.9, "asymmetry": 0.0, "Vzz_axis": "along ⟨100⟩ (along its bonds to Gd and Na)"}}}, "structure": {"cell": {"a": 12.475}, "sites": [["Cs", "8c", 0.25, 0.25, 0.25], ["Na", "4a", 0, 0, 0], ["Gd", "4b", 0.5, 0.5, 0.5], ["At", "24e", 0.2512, 0, 0]], "relaxed_in": "r²SCAN+rVV10", "starting_structure": "a guess, made by putting other elements into another crystal's structure, with its cell estimated from like compounds, by learned potentials and a fit to DFT's volumes"}, "ground_state": {"method": "r²SCAN+rVV10", "program": "dft", "energy_above_hull_meV_per_atom": 24, "magnetic_order": "ferromagnetic", "kind_of_order_is_decided_in_this_method": false}, "notes_on_the_results": {"notes": ["Among the atoms of At, Vzz lies along 3 different directions.", "By Löwdin's projections, At's p orbital along the axis of Vzz holds 1.73 electrons, and the two across it 1.84 each on average. These counts move charge from anions to cations, so they compare only between sites with like neighbours, and to about 0.03 electron. In our tests an imbalance of under 0.2 electron followed the gradient poorly.", "The remaining notes are on the crystal's structure and ground state.", "The magnetic order is undecided, since the lowest states are too close to rank with confidence. The spins lie 8.8 Å or more apart and hardly couple, so they would be paramagnetic at all but the lowest temperatures."]}, "run_times": {"this_property": ["r²SCAN+rVV10 single point with electric field gradients (10 atoms, 108 k-points, spin-polarised): 2.0 min on 4 vCPUs (Intel Xeon).", "r²SCAN+rVV10 single point (10 atoms, 108 k-points, spin-polarised): 3.1 min on 4 vCPUs (Intel Xeon).", "Together these used 21 vCPU-minutes."]}}